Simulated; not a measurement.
{"formula": "MnFe3", "space_group": "I4/mmm", "property": "orbital make-up of the electronic states", "method": {"name": "r²SCAN, with Löwdin's projections of the states", "program": "our DFT code", "known_error": "In our tests on 61 crystals, our DFT code and VASP agreed within 0.05 eV on a centre and 1 point on a share nine times in ten, but another choice of orbitals often changes a share by 10 to 60% of itself, and typically moves a centre by 0.1 eV, or by 0.3 for an early metal's d and 0.7 for a metal's p."}, "notes": ["Our DFT code projects the states on free atoms' orbitals, made orthogonal by Löwdin's method, and our own script averages over energy, so counts and shares are approximate.", "A shell's centre is the mean energy of the middle 80% of its filled states, over all its element's atoms, and its marks are the means around their 10% and 90% points. Its count includes its share of the bonds, so a formally empty shell has one too.", "Energies are from the Fermi level, and states are counted down to −12 eV. A shell may have gaps between its marks, so its centre is a mean and needn't be a level. Weight in a distant band can pull a mark far out, and the centre too.", "Densities of states are of both spins, and are converged to about 5%, except beside narrow peaks and in dips. Those at the Fermi level are averaged over about 0.1 eV, so beside a steep edge they take in its tail.", "The rest of the states lies in shells that aren't named, such as most elements' outer s, or in no orbital, as between the atoms. Most metals' empty p shells aren't projected on, so their neighbours' counts and shares take in part of that weight.", "The remaining notes are on the crystal's structure and ground state.", "r²SCAN puts the magnetic metals Cr, Fe and Co too low in energy beside many of their compounds, so one that has been made can seem unstable, most of all where that element is among its competing phases.", "r²SCAN can give a metal moments that are too large, or that the real one lacks, and can choose the wrong order."], "caution": "The crystal's structure or ground state is in some doubt; see the notes after the results.", "values": {"filled_shells": {"Mn 3d": {"electrons_per_atom": 5.8, "centre_eV": -2.11, "lower_mark_eV": -4.3, "upper_mark_eV": -0.8}, "Fe 3d": {"electrons_per_atom": 6.7, "centre_eV": -2.44, "lower_mark_eV": -4.4, "upper_mark_eV": -0.7}}, "states_at_the_fermi_level_per_eV_per_atom": 0.63, "mean_states_per_eV_per_atom_in_ranges_from_the_fermi_level": {"−1.5 to 0 eV": 1.5, "−0.3 to 0 eV": 0.67, "0 to 0.3 eV": 0.75, "0 to 1.5 eV": 0.56}, "shares_at_the_fermi_level_percent": {"Fe 3d": 63, "Mn 3d": 23, "the rest": 14}, "states_at_the_fermi_level_per_eV_per_atom_of_its_element": {"Mn 3d": 0.57, "Fe 3d": 0.53}}, "structure": {"cell": {"a": 4.118, "c": 11.878}, "sites": [["Mn", "4e", 0, 0, 0.1249], ["Fe", "4c", 0, 0.5, 0], ["Fe", "4d", 0, 0.5, 0.25], ["Fe", "4e", 0, 0, 0.3729]], "relaxed_in": "r²SCAN", "starting_structure": "a calculated one from the Alexandria database"}, "ground_state": {"method": "r²SCAN", "program": "our DFT code", "energy_above_hull_meV_per_atom": 121, "magnetic_order": "ferromagnetic"}, "notes_on_the_results": {"notes": ["Within 1.5 eV of the Fermi level the density of states, per eV and atom and averaged over about 0.1 eV, is highest (2.29) at −1.15 eV. It stays above half of that from −2.38 to −0.48 eV, which reaches beyond those 1.5 eV. Within 1.5 eV of the Fermi level it is lowest (0.29) at +1.35 eV.", "The remaining notes are on the crystal's structure and ground state.", "The crystal's relaxation moved far from the starting structure.", "Another structure of this formula, one from the Materials Project in space group P4/mmm, lies 42 meV per atom below the crystal."]}, "run_times": {"this_property": ["Our DFT code, r²SCAN single point with density of states (8 atoms, 9×9×9 k-mesh, 17×17×17 k-mesh for the density of states, spin-polarised): 37 s on 16 vCPUs (AMD EPYC)."]}}